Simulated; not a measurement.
{"formula": "ScTaO4", "space_group": "Pnc2", "property": "point defect", "of": {"defect": "Sc vacancy"}, "method": {"name": "HSE06 supercell at one k-point, with the atoms held where r²SCAN left them after a search in PBEsol, and corrected for its size", "program": "VASP 6.6.1, with our DFT code for the band gap and the permittivities, and pydefect 0.10.1 for the correction"}, "notes": ["Charges from +3 to −3 were calculated, in a supercell of 96 atoms whose images lie 11.1 Å apart. There, at one mean-value k-point, away from Γ, VASP relaxed 58 defect structures with PBEsol, and then, with r²SCAN, the best at each charge that the defect held. A relaxation stops, often at its first step in the second functional, once it is predicted to gain under 4 meV more in the first or 8 meV in the second, and that gain is counted. One that runs out of steps may have up to 50 meV left. The size correction (after Kumagai and Oba) uses a static permittivity of 21 to 27 by axis.", "At a charge of −1 or above, the vacancy's holes can bond the anions around it in many ways. So further starting structures brought those anions together, or moved one towards the empty site. The most promising new structures, if any, were also relaxed in r²SCAN, and count where it finds them clearly lower. A still lower one isn't ruled out.", "Only the nearest neighbours are listed, so longer bonds may be left out.", "In such a compound of Ta, HSE06's gap may be too wide as well as too narrow, and the levels' depths err with it.", "The remaining notes are on the crystal's structure and ground state.", "In a wide-gap oxide of Ti, V, Nb, Ta, Mo or W, the gap in r²SCAN is typically 0 to 15% below the measured edge of absorption, by our tests."], "caution": "Some of these results are doubtful; see the notes after them.", "structure": {"cell": {"a": 5.141, "b": 4.781, "c": 5.686}, "sites": [["Sc", "2a", 0, 0, 0], ["Ta", "2b", 0.5, 0, 0.354], ["O", "4c", 0.1862, 0.212, 0.2857], ["O", "4c", 0.342, 0.738, 0.5638]], "relaxed_in": "r²SCAN", "starting_structure": "a calculated one from the Alexandria database"}, "values": {"host_band_gap_eV": 5.24, "stable_charges": [2, 0, -3], "further_charges_may_be_stable": true, "transition_levels": [{"charges": "+2/0", "above_valence_band_eV": 1.11, "below_conduction_band_eV": 4.13}, {"charges": "0/-3", "above_valence_band_eV": 1.73, "below_conduction_band_eV": 3.51}]}, "ground_state": {"method": "r²SCAN", "program": "our DFT code", "energy_above_hull_meV_per_atom": 17, "magnetic_order": "none"}, "notes_on_the_results": {"notes": ["VASP then ran HSE06 on six of the defect's structures and on the perfect cell, with the atoms held. Those are the states that were stable in r²SCAN or might become so, and the hybrid hasn't tested any other charge. The valence-band top is the perfect cell's highest level, moved by r²SCAN's step from its k-point to the true top, and the gap of 5.2 eV is HSE06's by our DFT code. These values leave out spin–orbit coupling, which narrows the ground state's gap by 0.02 eV.", "As the Fermi level rises through the gap, the defect's charge goes from +2 to 0, then −3. (+2/0) lies 1.11 eV above the valence-band top and 4.13 eV below the conduction-band bottom. It takes more than one electron at once, but there the charge +1 lies 0.06 eV higher, so near that a negative U isn't shown. (0/−3) lies 1.73 eV above the valence-band top and 3.51 eV below the conduction-band bottom. It takes more than one electron at once (negative U), and there the charge −1 lies 0.04 eV higher and −2 lies 0.31 eV higher.", "Counting from the valence-band top, the study from r²SCAN's energies, in the same gap, has (+2/0) at 1.11 eV; (0/−3) at 1.64 eV.", "At a charge of −3, its 6 nearest O (at first 2.07 to 2.14 Å away) move about 0.15 Å outwards. At a charge of 0, with one unpaired electron and 93% of the atoms' spin on two O, its 6 nearest O (at first 2.07 to 2.14 Å away) move by up to 0.2 Å outwards and 0.2 Å inwards, and two O have formed a bond of 1.34 Å. At a charge of +2, with one unpaired electron and 79% of the atoms' spin on two O, one O atom nearby moves 1.9 Å, into the empty site, and then has 2 O at 1.35 to 1.40 Å.", "At a charge of +2, HSE06 leaves a force of 1.8 eV/Å, net of any in the perfect cell, on an atom, so that state might gain up to some tenths of an eV by relaxing.", "The remaining notes are on the crystal's structure and ground state.", "The crystal lies 17 meV per atom above another structure of this formula, one from the Materials Project in space group P2/c."], "on_the_method": {"known_error": "This sort of defect wasn't checked systematically, but donors' levels deeper than 0.1 eV were 0.3 eV from measured ones on average, and anion vacancies' 0.5 eV."}}, "run_times": {"this_property": ["Our DFT code, r²SCAN single point (12 atoms, 72 k-points): 10 s on 4 vCPUs (AMD EPYC).", "Our DFT code, HSE06 single point with band energies (12 atoms, 36 k-points, bands at 1 k-point): 24 s on 16 vCPUs (AMD EPYC).", "Our DFT code, r²SCAN single point with band energies (12 atoms, 128 k-points, bands at 4 k-points): 13 s on 4 vCPUs (AMD EPYC).", "Our DFT code, r²SCAN DFPT Γ-point phonons, permittivity and Born charges with their ground state (12 atoms, 72 k-points, further k-points of its own for the field's response): 25 s on 16 vCPUs (AMD EPYC).", "pydefect, finite-size charge corrections, 78 runs: 2 to 4 s each on 4 vCPUs, summing to 3.2 min.", "Its runs, timed or not, include those on the perfect crystal, and the semilocal search for the defect's structures."]}}